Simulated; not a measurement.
{"step": "WOCl3* → WCl3* + O*", "face": "tetragonal WSi₂(112)", "about": "Part of a network of reactions for the thermal atomic layer deposition of WSi2 on itself. The slab was cut from the crystal at rev-vdW-DF2's lattice (a = 3.226, c = 7.858 Å), and is 8.4 Å thick, with its lowest 57% of atoms held and Si outermost. In rev-vdW-DF2 it had the lowest surface energy of 19 endings of 9 low-index faces that aren't polar, each in its smallest cell, at chemical potentials midway between those of the film's equilibria with its two neighbouring solids. In rev-vdW-DF2's tests of this slab with Cl, CO and an adatom, a finer k-mesh than the energies' moved an energy of adsorption by up to 0.005 eV (0.3%), a wider cell (where the site was the same) by 0.04 eV (2.4%), and more held layers by 0.09 eV (5.5%), where the percentages are of those energies' mean size. Its outer atoms shift off their symmetric places, in patterns that lie within 0.02 eV a cell of one another. The film is taken to be this form of the crystal, though it may grow in another, or be amorphous.", "method": "Plane-wave PAW DFT in our DFT code. rev-vdW-DF2 made the structures and vibrations, from starts that learned potentials proposed, and r²SCAN+rVV10, optB88-vdW and RPBE are single points on those structures. optB88-vdW is close kin to rev-vdW-DF2, so their agreement shows little, and RPBE has no dispersion, so it binds large fragments too weakly. A star marks what is adsorbed. Each fragment is alone in its cell on a clean face, where a film that grows is crowded and rough. Energies are electronic, with no zero-point energy unless they say so. The slab is W24Si60, with its lowest 48 atoms held, in a cell of 1.24 nm² by 25 Å, with a dipole correction. Its k-mesh is 2×2 shifted for structures and 3×3 for energies, which are extrapolated from a Gaussian smearing of 0.2 eV. Each energy had a search for lower electronic states. rev-vdW-DF2's also tested for a magnet, and the other methods have spin only where it found one. Wavenumbers are with the slab held still, so by the reduced mass the stretch of a bond to one of its atoms is too low, by up to about half where that atom is much the lighter. Reactants and products are each at their lowest found, and apart, from runs that aren't among those timed here. Atoms count as bonded within 1.22 times the sum of their covalent radii plus 0.1 Å, and hollows of different stacking aren't told apart.", "search": "The learned potential PET-MAD began 18 scans and 40 guesses with the bonds half made, and refined the lowest, which it also tried at 24 other places. Another learned potential climbed from 32 copies of the lowest tops. DFT tried 2 of the lowest paths, and a lower one may exist. Moves between sites and conformers are taken to be faster than the step. One calculator jumped between all these structures, which is the likely cause of any warning on its trajectory's energy.", "known_errors": ["Against 15 barriers of small molecules on Ru, Rh, Ir and NiAl, derived from measurements (three are those of functionals that match molecular beams, one of them RPBE), the mean absolute error was 0.41 eV (46% of the mean size) in rev-vdW-DF2, 0.50 (55%) in r²SCAN+rVV10, 0.35 (39%) in optB88-vdW and 0.16 (18%) in RPBE. On average rev-vdW-DF2 put the 7 from the gas 0.56 eV (77%) too low, the 5 splittings on the surface 0.29 eV (31%) too low and the 3 recombinations 0.28 eV (22%) too high. In rev-vdW-DF2, 29 differences between them of over 0.2 eV (0.87 on average) were 58% off, and 86% had the right sign. So rev-vdW-DF2 missed our pass mark (0.2 eV and 25%, with differences under 50% off and 85% right in sign). RPBE met it. Trends between faces are barely tested. No measured case had a halogen, a precursor or a large ligand, or was on Mo or a silicide.", "In all 26 whole reactions that were checked against tabulated enthalpies (of metal halides, carbonyls and RuO₄), all four methods put the way from the gaseous precursor to the film too far uphill, by a mean 1.6 to 1.9 eV a molecule (47% to 57% of the mean size). Their spread doesn't show this error, and how it's shared among the steps is unknown.", "A random 162 steps were searched again on PET-MAD alone, about three times as hard and from another seed. In rev-vdW-DF2 its top was over 0.1 eV lower (about 14% of a typical barrier) in 24, and that much higher in 11. Only 10 of the lower ones were converged saddles that lead to the products, and those were at most 0.5 eV lower.", "As a test of the program alone, VASP made r²SCAN+rVV10 single points on the same structures for 1099 steps of smaller fragments without spin. Its barriers differed from our DFT code's by a mean 0.004 eV (0.6% of their mean size), and by at most 0.03."], "outcome": "The top is a saddle that was converged on DFT's forces, with a negative curvature along its mode. DFT relaxations from its two sides gave the structures before and after it. Those could stop at 0.05 eV/Å, so either may be a shelf and no true minimum.", "top_above_the_reactants_eV": {"rev-vdW-DF2": 0.2, "r²SCAN+rVV10": 0.14, "optB88-vdW": 0.26, "RPBE": 0.21, "range": "0.12 eV, 59% of their mean size (0.12 eV without RPBE)"}, "reaction_energy_eV": {"rev-vdW-DF2": -0.98, "r²SCAN+rVV10": -1.19, "optB88-vdW": -0.92, "RPBE": -1.15, "range": "0.27 eV, 25% of their mean size (0.27 eV without RPBE)", "signs": "agree"}, "rates": {"about": "By transition-state theory, at kT/h over the highest in free energy of the top and the two sides, with no tunnelling, diffusion or count of equivalent paths. Where two fragments meet, a constant is per site, and is to be multiplied by both coverages. The adsorbate's atoms vibrate harmonically on a rigid slab, with imaginary modes and those under 50 cm⁻¹ raised to that, which understates the entropy of what is loosely bound.", "°C": [200, 300, 400], "forward": {"rev-vdW-DF2_zero_point_change_to_the_top_eV": -0.04, "rev-vdW-DF2_prefactor_over_the_top_at_300_°C_per_s": "6.1e+12", "log10_rate_constant_per_s": {"rev-vdW-DF2": [11.0, 11.3, 11.6], "r²SCAN+rVV10": [11.6, 11.9, 12.0], "optB88-vdW": [10.3, 10.8, 11.1], "RPBE": [10.8, 11.2, 11.5], "range": [1.3, 1.1, 0.9], "range_without_RPBE": [1.3, 1.1, 0.9]}}, "backward": {"rev-vdW-DF2_zero_point_change_to_the_top_eV": -0.02, "rev-vdW-DF2_prefactor_over_the_top_at_300_°C_per_s": "1.6e+12", "log10_rate_constant_per_s": {"rev-vdW-DF2": [-0.2, 1.9, 3.5], "r²SCAN+rVV10": [-1.8, 0.7, 2.4], "optB88-vdW": [-0.2, 2.0, 3.5], "RPBE": [-2.2, 0.3, 2.1], "range": [2.0, 1.7, 1.4], "range_without_RPBE": [1.6, 1.3, 1.1]}}}, "in_rev-vdW-DF2": {"apart": {"WOCl3*": "W to 5 Si and 2 W; Cl to 1 Si (×2); O to 1 Si and 1 W", "WCl3*": "W to 5 Si and 2 W; Cl to 1 Si (×2)", "O*": "O to 2 Si"}, "along_the_path": {"before": {"eV_against_the_top_on_the_structures_mesh": -0.21, "parting_W1–O5_Å": 2.12, "bonded": "W to 5 Si and 2 W; Cl to 1 Si (×2); O to 1 Si and 1 W"}, "top": {"eV_against_the_top_on_the_structures_mesh": 0.0, "parting_W1–O5_Å": 2.41, "bonded": "W to 5 Si and 2 W; Cl to 1 Si (×2); O to 2 Si and 1 W"}, "after": {"eV_against_the_top_on_the_structures_mesh": -0.77, "parting_W1–O5_Å": 2.88, "bonded": "W to 5 Si and 2 W; Cl to 1 Si (×2); O to 2 Si and 1 W"}}, "at_the_top": {"bonds_to_the_slab_Å": {"W1–Si(s)": [2.54, 2.55, 2.64, 2.65, 2.68], "W1–W(s)": [3.11, 3.25], "Cl2–Si(s)": [2.21], "Cl3–Si(s)": [2.21], "O5–Si(s)": [1.8, 1.91], "O5–W(s)": [2.15]}, "own_bonds_Å": {"W1–Cl2": 2.62, "W1–Cl3": 2.63, "W1–Cl4": 2.42, "W1–O5": 2.41}, "bader_charge_e": -2.49, "bader_charges_e": {"W1": 0.81, "Cl2": -0.63, "Cl3": -0.65, "Cl4": -0.56, "O5": -1.47}, "work_function_eV": {"clean": 4.63, "with_it": 5.04}, "d_band_centre_of_the_bonded_atoms_when_clean_eV": -0.31, "largest_move_of_a_slab_atom_Å": 0.33, "wavenumbers_cm-1": "59 69 80 103 123 131 136 159 169 192 262 269 291 411 436", "structure_Å": "W1 0.00 0.00 0.73; Cl2 -2.19 0.13 2.16; Cl3 0.74 -2.02 2.25; Cl4 0.57 1.56 2.48; O5 2.31 0.57 0.37; Si(s) -0.17 -0.01 -1.80; W(s) -1.02 2.41 -1.21; W(s) 2.25 -0.86 -1.24; Si(s) -1.71 -1.66 -0.49; Si(s) 1.32 1.85 -0.43; Si(s) -2.43 0.77 0.05; Si(s) 0.71 -2.47 0.08; Si(s) 4.20 0.62 0.08"}}, "notes": ["Past the top further bonds part, to give WCl2* + Cl* + O*, so the path doesn't end at the equation's products, and any backward rate follows only from detailed balance."], "doubts": ["Some of these results are doubtful; see the notes after them."], "notes_on_the_results": {"doubts": ["WOCl3* moves an atom of the slab by 1.48 Å, so it doesn't simply lie on the face as that was cut.", "O* moves distant atoms of the slab by up to 0.49 Å, so its energy may include a change of the face itself.", "On a rigid slab the saddle has no imaginary mode, so its lowest one is left out of the rates."]}, "run_times": ["a search for a fragment's poses with the learned potential PET-MAD (89 atoms): 743 s on 16 vCPUs (AMD EPYC).", "a search for a step's saddles with the learned potential PET-MAD (89 atoms): 1,465 s on 16 vCPUs (AMD EPYC).", "rev-vdW-DF2 search for a saddle and its ends in our DFT code, with the learned potential PET-MAD choosing the steps (89 atoms): 725 s on 16 vCPUs (AMD EPYC).", "rev-vdW-DF2 relaxation of a slab in our DFT code (84 atoms): 26 s on 16 vCPUs (AMD EPYC).", "rev-vdW-DF2 single point on a slab in our DFT code, with a search for lower electronic states, 3 runs (84 to 89 atoms): 16 to 196 s each on 16 vCPUs (AMD EPYC).", "r²SCAN+rVV10 single point on a slab in our DFT code, with a search for lower electronic states, 2 runs (84 to 89 atoms): 82 to 166 s each on 16 vCPUs (AMD EPYC).", "optB88-vdW single point on a slab in our DFT code, with a search for lower electronic states, 2 runs (84 to 89 atoms): 29 to 47 s each on 16 vCPUs (AMD EPYC).", "RPBE single point on a slab in our DFT code, with a search for lower electronic states, 2 runs (84 to 89 atoms): 19 to 40 s each on 16 vCPUs (AMD EPYC).", "searches for saddles and their ends with a learned potential, and not DFT (89 atoms): 24 s on one shared H100.", "rev-vdW-DF2 force constants of an adsorbate by finite differences in our DFT code (89 atoms): 370 s on 16 vCPUs (AMD EPYC)."]}